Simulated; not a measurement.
{"formula": "Mg4IrAg2", "space_group": "R-3m", "property": "Mössbauer parameters", "of": {"nucleus": "193Ir"}, "method": {"name": "r²SCAN", "program": "dft", "known_error": "These runs use's own PAW data, which differ from the ground state's."}, "notes": ["Spin–orbit coupling is left out, which can move the gradients at and beside Ir. In our tests it moved some heavy elements' by next to nothing, and Bi's in Bi₂Se₃ by over half."], "values": {"sites": {"Ir": {"isomer_shift_mm_per_s": -0.01, "quadrupole_splitting_mm_per_s": -0.8, "Vzz_1e21_V_per_m2": -5.2, "asymmetry": 0, "Vzz_axis": "along c (towards a neighbouring Mg)"}}}, "structure": {"cell": {"a": 4.517, "c": 22.212}, "sites": [["Mg", "6c", 0, 0, 0.125], ["Mg", "6c", 0, 0, 0.3741], ["Ir", "3a", 0, 0, 0], ["Ag", "6c", 0, 0, 0.2528]], "relaxed_in": "r²SCAN", "starting_structure": "a calculated one from the Alexandria database"}, "ground_state": {"method": "r²SCAN", "program": "dft", "energy_above_hull_meV_per_atom": 73, "magnetic_order": "none"}, "notes_on_the_results": {"notes": ["The parameters are for atoms at rest. Velocities are for the γ ray of 73 keV. The splitting has the sign of eQVzz, for the ground level's tabulated quadrupole moment Q of +751 mb (Stone, IAEA, INDC(NDS)-0833, 2021).", "By Löwdin's projections in the DFT code, Ir's d orbitals hold 8.78 electrons, and dxy + dx²−y² − (dxz + dyz)/2 − dz² is +0.04, with z along the axis of Vzz. These counts move charge from anions to cations, so they compare only between sites with like neighbours, and to about 0.03 electron. A positive imbalance makes Vzz more positive, but uneven p orbitals, which aren't counted, often outweigh it.", "The isomer shift is against Ir metal, from the density at the nucleus by a straight line that is fitted to the measured shifts of 7 sites. So few sites make the known error itself unsure, and five of them are complex ions, which we calculated in salts of our own choice."]}, "run_times": {"this_property": ["r²SCAN single point with electric field gradients (7 atoms, 2,916 k-points): 50 s on 4 vCPUs (Intel Xeon).", "r²SCAN single point with electric field gradients on a coarser k-mesh as a check (7 atoms, 1,372 k-points): 46 s on 4 vCPUs (Intel Xeon).", "r²SCAN single point (7 atoms, 864 k-points): 10 s on 4 vCPUs (AMD EPYC).", "Together these used 7.1 vCPU-minutes."]}}